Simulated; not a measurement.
{"formula": "BiThTe", "space_group": "P4/nmm", "property": "Bader charges", "method": {"name": "r²SCAN+rVV10, with Bader's analysis of the density", "program": "our DFT code", "known_error": "In our tests on over 100 crystals, our DFT code's and VASP's mean charges of an element differed by 0.01 e in the median, and by about 0.3 e at most, in perchlorates, where our DFT code's match a calculation with all the electrons."}, "notes": ["A Bader charge is not an oxidation state: in a salt it's usually smaller, and in an alloy it also counts how the atoms share the space.", "Our own script averages the atoms' charges, and gives any maximum of the density on a bond between two like atoms of a non-metal or metalloid to those atoms.", "Electrons between the atoms, as in an electride, count as an atom's unless the density has a maximum there.", "The values leave out spin–orbit coupling."], "structure": {"origin_choice": 2, "cell": {"a": 4.504, "c": 9.191}, "sites": [["Bi", "2a", 0.75, 0.25, 0], ["Th", "2c", 0.25, 0.25, 0.274], ["Te", "2c", 0.25, 0.25, 0.6317]], "relaxed_in": "r²SCAN+rVV10", "starting_structure": "a calculated one from the Materials Project"}, "values": {"mean_charges_e": {"Bi": -0.61, "Th": 1.8, "Te": -1.18}, "mean_basin_volumes_Å3": {"Bi": 31.1, "Th": 24.5, "Te": 37.6}}, "ground_state": {"method": "r²SCAN+rVV10", "program": "our DFT code", "energy_above_hull_meV_per_atom": 0, "magnetic_order": "none"}, "run_times": {"this_property": ["Our DFT code, r²SCAN+rVV10 single point with Bader charges (6 atoms, 486 k-points): 18 s on 4 vCPUs (AMD EPYC)."]}}